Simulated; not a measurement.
{"formula": "NaTlS2", "space_group": "R-3m", "property": "effective masses", "method": {"name": "r²SCAN without spin–orbit coupling or phonons, as the bare bands' conductivity masses, averaged over each edge's carriers at 300 K", "program": "The DFT code and BoltzTraP2 26.3.1", "known_error": "In our tests against HSE06 with spin–orbit coupling, r²SCAN's mean masses were 8% off for the electrons of 12 semiconductors and 13% off for the holes of nine, which were mostly too light."}, "notes": ["A carrier's mass is the harmonic mean over directions.", "The distance to the next band is the least at one k-point, among the states within 0.1 eV of the edge.", "Spin–orbit coupling splits a degenerate valence top, and can make the holes' density-of-states mass lighter.", "Coordinates of k are in the reciprocal axes of the conventional cell."], "caution": "The crystal's structure or ground state is in some doubt; see the notes after the results.", "structure": {"cell": {"a": 3.922, "c": 20.023}, "sites": [["Na", "3a", 0, 0, 0], ["Tl", "3b", 0, 0, 0.5], ["S", "6c", 0, 0, 0.2426]], "relaxed_in": "r²SCAN", "starting_structure": "a calculated one from the Open Quantum Materials Database"}, "values": {"electron_mass_mₑ": 0.43, "electron_masses_by_direction_mₑ": {"in the ab plane": 0.39, "along c": 0.55}, "electron_density_of_states_mass_mₑ": 0.93, "effective_density_of_conduction_states_at_300_K_per_cm3": 2.2e+19, "conduction_bottom_at": "zone-boundary point k = (0, 0.5, 1)", "distance_to_the_next_conduction_band_eV": 3.5, "hole_mass_mₑ": 1.6, "hole_masses_by_direction_mₑ": {"in the ab plane": 1.2, "along c": 4.6}, "hole_density_of_states_mass_mₑ": 5.1, "effective_density_of_valence_states_at_300_K_per_cm3": 2.9e+20, "valence_top_at": "zone-boundary point k = (0, 0, 1.5)", "distance_to_the_next_valence_band_eV": 0.0}, "ground_state": {"method": "r²SCAN", "program": "dft", "energy_above_hull_meV_per_atom": 6, "magnetic_order": "none"}, "notes_on_the_results": {"notes": ["Two bands meet at the valence top, to within 5 meV.", "The remaining notes are on the crystal's structure and ground state.", "The crystal lies 6 meV per atom above another structure of this formula, one from Alexandria in space group Pna2_1.", "Without spin–orbit coupling, a narrow gap in r²SCAN of a compound of Sb, Te, Hg or Tl can be too wide as well as too narrow."]}, "run_times": {"this_property": ["r²SCAN single point with band energies, 7 runs (4 atoms, 108 k-points): from 5 s (bands at 66 k-points) to 11 s (bands at 320 k-points) on 4 vCPUs, summing to 64 s.", "BoltzTraP2, band interpolation and Boltzmann transport (4 atoms, 3 bands, 810 irreducible k-points): 37 s on 4 vCPUs (Intel Xeon).", "Together these used 6.7 vCPU-minutes."]}}